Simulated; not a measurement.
{"formula": "CuPtGaO4", "space_group": "Imma", "property": "Seebeck coefficient against doping and temperature", "of": {"carriers": "holes"}, "method": {"name": "Boltzmann equation at a constant relaxation time, on HSE06's bands with spin–orbit coupling, as our own script fitted them to its levels and r²SCAN's", "program": "The DFT code and BoltzTraP2 26.3.1", "known_error": "In our tests on 16 doped crystals with gaps under 1 eV in r²SCAN, it missed 66 measured coefficients by 20 μV/K in the median, and nine in ten by under 70."}, "notes": ["BoltzTraP2 interpolated the bands from 105 k-points that symmetry leaves distinct, and misses further points near the edges by about 2 meV.", "Each mass is that of one parabolic band with as many holes and the same conductivity or Seebeck coefficient.", "The values without an axis are for grains of all orientations side by side.", "While one sign of carrier conducts, the coefficient depends on how the relaxation time changes with energy, and not on its length. The second set of values has scattering in proportion to the density of states, which in doped crystals missed measurements by more, nearly always falling short, and sometimes had the wrong sign.", "Doping only moves the Fermi level in the static crystal's bands, which is crude at 10²¹ per cm³. Phonon drag and polarons are left out, and whether the crystal can be so doped or so heated isn't calculated.", "The remaining notes are on the crystal's structure and ground state.", "r²SCAN binds monovalent Cu in oxides too weakly against divalent Cu and the metal, by about 0.1 eV for each Cu atom in our test against measurement. So it makes Cu₂O unstable against CuO and Cu, though the real one is stable.", "r²SCAN puts Cu's and Ag's filled d levels too high, so such a compound's gap is typically 0.8 to 1.5 eV too narrow, and can close."], "caution": "Some of these results are doubtful; see the notes after them.", "values": {"net_doping_per_cm3": [1e+18, 1e+19, 1e+20, 1e+21], "seebeck_coefficient_microvolt_per_K": {"300 K": [706, 508, 314, 148], "600 K": [816, 618, 421, 231], "900 K": [819, 667, 469, 274]}, "seebeck_coefficient_with_scattering_by_density_of_states_microvolt_per_K": {"300 K": [628, 431, 238, 74], "600 K": [733, 535, 338, 151], "900 K": [19, 584, 400, 206]}, "seebeck_coefficient_by_axis_microvolt_per_K": {"a": {"300 K": [703, 505, 311, 149], "600 K": [814, 616, 418, 229], "900 K": [817, 662, 464, 268]}, "b": {"300 K": [742, 544, 349, 171], "600 K": [847, 649, 451, 258], "900 K": [850, 695, 498, 301]}, "c": {"300 K": [694, 496, 301, 134], "600 K": [798, 600, 403, 213], "900 K": [797, 650, 452, 256]}}, "conductivity_over_relaxation_time_1e18_per_ohm_m_s": {"300 K": [0.006, 0.059, 0.59, 5.3], "600 K": [0.0043, 0.043, 0.43, 4.0], "900 K": [0.0033, 0.032, 0.32, 3.0]}, "conductivity_over_relaxation_time_by_axis_1e18_per_ohm_m_s": {"a": {"300 K": [0.007, 0.07, 0.69, 6.1], "600 K": [0.005, 0.05, 0.5, 4.6], "900 K": [0.0037, 0.036, 0.36, 3.4]}, "b": {"300 K": [0.0034, 0.034, 0.34, 3.7], "600 K": [0.0032, 0.032, 0.32, 3.1], "900 K": [0.0028, 0.027, 0.27, 2.6]}, "c": {"300 K": [0.0075, 0.075, 0.73, 6.2], "600 K": [0.0048, 0.048, 0.47, 4.3], "900 K": [0.0033, 0.032, 0.32, 3.0]}}, "undoped_seebeck_coefficient_microvolt_per_K": {"900 K": -730}, "undoped_seebeck_coefficient_with_scattering_by_density_of_states_microvolt_per_K": {"900 K": -781}, "undoped_seebeck_coefficient_by_axis_microvolt_per_K": {"a": {"900 K": -719}, "b": {"900 K": -728}, "c": {"900 K": -742}}, "undoped_conductivity_over_relaxation_time_1e18_per_ohm_m_s": {"900 K": 0.0018}, "undoped_conductivity_over_relaxation_time_by_axis_1e18_per_ohm_m_s": {"a": {"900 K": 0.002}, "b": {"900 K": 0.0015}, "c": {"900 K": 0.0021}}, "undoped_carriers_of_each_sign_per_cm3": {"900 K": 4.5e+16}, "fermi_level_below_the_valence_band_top_eV": {"300 K": [-0.15, -0.09, -0.02, 0.06], "600 K": [-0.36, -0.24, -0.12, 0.0], "900 K": [-0.61, -0.43, -0.25, -0.07]}, "conductivity_mass_in_electron_masses": {"300 K": [4.7, 4.7, 4.8, 5.3], "600 K": [6.5, 6.5, 6.6, 7.0], "900 K": [8.9, 8.9, 8.9, 9.4]}, "seebeck_mass_in_electron_masses": {"300 K": [5.2, 5.2, 5.3, 6.0], "600 K": [6.1, 6.1, 6.1, 6.3], "900 K": [6.0, 6.0, 6.0, 5.9]}, "highest_power_factor_over_relaxation_time_1e10_W_per_m_K2_s": {"300 K": 12, "600 K": 21, "900 K": 23}, "doping_at_that_power_factor_per_cm3": {"300 K": 1e+21, "600 K": 1e+21, "900 K": 1e+21}, "seebeck_coefficient_at_that_power_factor_microvolt_per_K": {"300 K": 148, "600 K": 231, "900 K": 274}, "gap_of_these_bands_eV": 1.43}, "structure": {"cell": {"a": 5.892, "b": 6.158, "c": 8.517}, "sites": [["Cu", "4e", 0, 0.25, 0.6358], ["Pt", "4a", 0, 0, 0], ["Ga", "4c", 0.25, 0.25, 0.25], ["O", "8h", 0, 0.033, 0.239], ["O", "8i", 0.2281, 0.25, 0.0141]], "relaxed_in": "r²SCAN", "starting_structure": "a calculated one from the Alexandria database"}, "ground_state": {"method": "r²SCAN", "program": "dft", "energy_above_hull_meV_per_atom": 76, "magnetic_order": "none"}, "notes_on_the_results": {"notes": ["The bands are r²SCAN's, corrected by a fit to HSE06's own levels at 38 k-points. Near the edges the fit misses a point that is left out of it by about 8 meV, on average.", "The bands have a gap of 1.43 eV, against a gap of 0.48 eV in r²SCAN with spin–orbit coupling.", "Within 0.3 eV of their top, the valence bands have maxima at Γ (one valley), at Γ (one valley, 0.11 eV lower) and at a point near k = (0.01, 0, 0.25) (2 valleys, 0.21 eV lower). Here k is in the reciprocal axes of the conventional cell. Valleys with a barrier of under 15 meV between them count as one.", "The undoped crystal's own electrons and holes change the coefficient by 10 μV/K or more up to 10¹⁸ per cm³ at 900 K, and the second set's often at heavier doping and lower temperature too. Those values hang on the gap, and on giving electrons and holes the same relaxation time.", "The undoped values hang on the gap, and the coefficient above all on the assumption that electrons and holes have the same relaxation time. At 900 K they hold only for a perfect crystal, since a real one's defects can outnumber so few carriers. At 900 K the coefficient can be tens of μV/K off, since the sums count no state over 18 kT from the Fermi level. At 300 and 600 K the gap is too wide for the sums to give them.", "The highest power factor is sought among the dopings of 10¹⁷ to 10²¹ per cm³ that give the coefficient the carriers' own sign, and leave the Fermi level within 0.5 eV of the gap. At 300, 600 and 900 K it is still rising at one of those limits."]}, "run_times": {"this_property": ["r²SCAN+SOC single point with band energies, 5 runs (14 atoms, 5×5×5 k-mesh): from 14 s (bands at 4 k-points) to 36 s (bands at 54 k-points) on 16 vCPUs (Intel Xeon), summing to 2.0 min.", "Gaussian-process model of a hybrid's correction to the bands, 3 runs: 1 to 2 s each on 4 vCPUs (AMD EPYC), summing to 4 s.", "HSE06+SOC single point with band energies, 2 runs (14 atoms, 3×3×3 k-mesh, light settings): 74 s (bands at 12 k-points) and 2.1 min (bands at 18 k-points) on 16 vCPUs (Intel Xeon).", "BoltzTraP2, band interpolation and Boltzmann transport (14 atoms, 14 bands, 105 irreducible k-points): 7 s on 4 vCPUs (AMD EPYC).", "BoltzTraP2, band interpolation and search for valleys (14 atoms, 14 bands, 105 irreducible k-points): 3 s on 4 vCPUs (AMD EPYC).", "Together these used 87 vCPU-minutes."]}}